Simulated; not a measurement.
{"series": "Ca through sheets with a divacancy", "what_changes": "the sheet", "about": "These values are gathered from the members' own records, and the series may have further members that aren't given here. A pair of members is compared in the methods that have both. The methods disagree on it if two put it in opposite orders, each by more than any stated margin, and it's otherwise too close to tell if one is within that margin. Signs are counted likewise. A percentage is null where the mean size is within the margin. Agreement between methods doesn't show that they're right.", "quantities": [{"quantity": "the barrier for one neutral atom to pass through, from where it lands on the upper face (0 where it falls into the opening; a low one can hide a deep trap, as it leaves out the energy to get away), in eV", "methods_and_checks": ["Plane-wave PAW DFT in our DFT code, on a neutral, free-standing sheet. r²SCAN+rVV10 (in TaS₂ and NbS₂, rev-vdW-DF2) relaxed the minima and paths, which the learned potential PET-MAD-S 1.6 proposed, and the other functionals are single points at its structures. The barriers are unchecked, as we found no measured one for a metal's passage through a known opening. Against related measurements, mostly on supported sheets or bulk crystals, r²SCAN+rVV10 missed two of our marks. Taking a top under the free atom's energy plus 0.3 eV as passable, it gave 4 of 5 reported outcomes (3 of them inferred with DFT's help), but not the only one that was blocked, Au at bilayer silica. For K on graphene it gave a binding 46% (0.46 eV) stronger, and a height just over 7% lower, than those on graphite, against marks of 25% and 7%. It met our marks on 6 bond lengths in graphene's holes (1.2% off on average; 4 are EXAFS fits of N-doped carbon powders) and on adatoms' sites and magnetism (5 of 6 right, but not Co's site). The search can miss a lower path or minimum. A second one, with other random starts and twice the effort, moved 5 of 58 random cases' barriers by over 0.1 eV: one down by 0.4 eV (53%), and four up by 8 to 14%. Another learned potential led DFT to a barrier over 0.1 eV lower in 2 of 27 (by 4 to 5%), and to such a deeper minimum in 1 of 28 (by 7% of its binding). Cells about twice as large moved 10 barriers by 0.05 eV on average (1.5% of their mean, but 45% of the smallest), and their binding energies by up to 7%, though the cases that depend most on the k-mesh weren't among them. In 4 cases VASP, on the same structures, differed by up to 0.02 eV in the barrier (at most 8%) and up to 0.13 eV in the binding energy (29% of that one)."], "members": [{"member": "graphene", "r²SCAN+rVV10": 3.12, "HSE06+rVV10": 3.52, "rev-vdW-DF2": 3.25, "RPBE": 3.51}, {"member": "monolayer h-BN", "note": "In r²SCAN+rVV10 the opening holds the atom 6.6 eV more tightly than the perfect sheet does, so getting away costs more than passing.", "r²SCAN+rVV10": 2.25, "HSE06+rVV10": 2.23, "rev-vdW-DF2": 2.24, "RPBE": 2.3}], "agreement": {"margin": 0.1, "all methods": {"on_each_member's_sign": {"agree": 2, "disagree": 0}, "on_each_pair's_order": {"agree": 1, "disagree": 0}}, "HSE06+rVV10 against r²SCAN+rVV10": {"on_each_member's_sign": {"agree": 2, "disagree": 0}, "on_each_pair's_order": {"agree": 1, "disagree": 0}, "mean_difference": 0.19, "mean_absolute_difference_as_percent_of_the_mean_size": 7.8, "mean_absolute_difference_in_changes_between_members_as_percent_of_their_mean_size": 48.3}, "rev-vdW-DF2 against r²SCAN+rVV10": {"on_each_member's_sign": {"agree": 2, "disagree": 0}, "on_each_pair's_order": {"agree": 1, "disagree": 0}, "mean_difference": 0.06, "mean_absolute_difference_as_percent_of_the_mean_size": 2.6, "mean_absolute_difference_in_changes_between_members_as_percent_of_their_mean_size": 16.1}, "RPBE against r²SCAN+rVV10": {"on_each_member's_sign": {"agree": 2, "disagree": 0}, "on_each_pair's_order": {"agree": 1, "disagree": 0}, "mean_difference": 0.22, "mean_absolute_difference_as_percent_of_the_mean_size": 8.2, "mean_absolute_difference_in_changes_between_members_as_percent_of_their_mean_size": 39.1}}}, {"quantity": "the atom's binding energy in the deepest minimum that was found at the opening with the sheet's atoms in their places, from the free atom (positive where it binds), in eV", "methods_and_checks": ["Plane-wave PAW DFT in our DFT code, on a neutral, free-standing sheet. r²SCAN+rVV10 (in TaS₂ and NbS₂, rev-vdW-DF2) relaxed the minima and paths, which the learned potential PET-MAD-S 1.6 proposed, and the other functionals are single points at its structures. The barriers are unchecked, as we found no measured one for a metal's passage through a known opening. Against related measurements, mostly on supported sheets or bulk crystals, r²SCAN+rVV10 missed two of our marks. Taking a top under the free atom's energy plus 0.3 eV as passable, it gave 4 of 5 reported outcomes (3 of them inferred with DFT's help), but not the only one that was blocked, Au at bilayer silica. For K on graphene it gave a binding 46% (0.46 eV) stronger, and a height just over 7% lower, than those on graphite, against marks of 25% and 7%. It met our marks on 6 bond lengths in graphene's holes (1.2% off on average; 4 are EXAFS fits of N-doped carbon powders) and on adatoms' sites and magnetism (5 of 6 right, but not Co's site). The search can miss a lower path or minimum. A second one, with other random starts and twice the effort, moved 5 of 58 random cases' barriers by over 0.1 eV: one down by 0.4 eV (53%), and four up by 8 to 14%. Another learned potential led DFT to a barrier over 0.1 eV lower in 2 of 27 (by 4 to 5%), and to such a deeper minimum in 1 of 28 (by 7% of its binding). Cells about twice as large moved 10 barriers by 0.05 eV on average (1.5% of their mean, but 45% of the smallest), and their binding energies by up to 7%, though the cases that depend most on the k-mesh weren't among them. In 4 cases VASP, on the same structures, differed by up to 0.02 eV in the barrier (at most 8%) and up to 0.13 eV in the binding energy (29% of that one)."], "members": [{"member": "graphene", "r²SCAN+rVV10": 3.34, "HSE06+rVV10": 3.12, "rev-vdW-DF2": 2.86, "RPBE": 2.31}, {"member": "monolayer h-BN", "r²SCAN+rVV10": 6.83, "HSE06+rVV10": 6.69, "rev-vdW-DF2": 6.47, "RPBE": 5.94}], "agreement": {"margin": 0.1, "all methods": {"on_each_member's_sign": {"agree": 2, "disagree": 0}, "on_each_pair's_order": {"agree": 1, "disagree": 0}}, "HSE06+rVV10 against r²SCAN+rVV10": {"on_each_member's_sign": {"agree": 2, "disagree": 0}, "on_each_pair's_order": {"agree": 1, "disagree": 0}, "mean_difference": -0.18, "mean_absolute_difference_as_percent_of_the_mean_size": 3.5, "mean_absolute_difference_in_changes_between_members_as_percent_of_their_mean_size": 2.3}, "rev-vdW-DF2 against r²SCAN+rVV10": {"on_each_member's_sign": {"agree": 2, "disagree": 0}, "on_each_pair's_order": {"agree": 1, "disagree": 0}, "mean_difference": -0.42, "mean_absolute_difference_as_percent_of_the_mean_size": 8.3, "mean_absolute_difference_in_changes_between_members_as_percent_of_their_mean_size": 3.4}, "RPBE against r²SCAN+rVV10": {"on_each_member's_sign": {"agree": 2, "disagree": 0}, "on_each_pair's_order": {"agree": 1, "disagree": 0}, "mean_difference": -0.96, "mean_absolute_difference_as_percent_of_the_mean_size": 18.9, "mean_absolute_difference_in_changes_between_members_as_percent_of_their_mean_size": 4.0}}}]}